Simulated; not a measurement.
{"formula": "SrIn2PaI8", "space_group": "P2/m", "property": "relaxed structure and formation energy", "method": {"name": "r²SCAN+rVV10", "program": "dft", "known_error": "On compounds of Pa to Cm in our tests, with or without rVV10, it missed over 50 measured formation enthalpies by 0.07 to 0.08 eV per atom and 147 volumes by 2.2% on average. Its competing phases and elements may have used any of our builds. Put on one zero, their energies agreed within 0.13 meV per atom in nine of ten, but about one magnetic run in fifty ended in another state."}, "notes": ["The values with spin–orbit coupling rest on a further run, with no atom moved and the spins started along c. All the others leave it out. With Pa to Cm we haven't tested the coupling's effect on the formation energy against measurement, and it can differ much between functionals and between programs.", "The hull is built from a list of measured and predicted phases of these elements, in the same method. Most of those were relaxed by a learned potential and then loosely by DFT, which in a few left the potential's cell as it was.", "In our tests the cohesive energies of Th to Cm missed by up to 1 eV per atom.", "A label such as I1 counts that element's sites, in the structure's order.", "Our list of phases has no other structure of this formula, so none was compared.", "Few compounds of Pa have been made, so a missing competing phase is likelier than usual.", "A partly filled 5f shell has several states in r²SCAN, and a calculation can end in one that is up to 0.1 eV per atom above the lowest, with another gap and another ranking of the magnetic orders.", "The moments on protactinium are the spins alone, without the orbital moment, which opposes the spin and is usually as large or larger. The real moments on protactinium, and their order, may be quite different, or they may vanish.", "Protactinium has no stable isotope, so this crystal is radioactive.", "Its gap is called direct or indirect in the zone of the magnetic cell, which is twice as large as the crystal's primitive cell and folds its bands. r²SCAN puts the filled 5f levels of protactinium too high and the empty ones too low, so the real gap may be much wider than r²SCAN's, as it was by 1.5 to 2 eV in our tests of three dioxides.", "With spin–orbit coupling a gap in r²SCAN+rVV10 is usually too narrow, so it needn't be nearer the real one than the gap without.", "r²SCAN+rVV10 can choose the wrong magnetic order, or give one to a crystal that really has none."], "caution": "Some of these results are doubtful; see the notes after them.", "structure": {"cell": {"a": 7.422, "b": 9.342, "c": 7.954, "beta": 91}, "sites": [["Sr", "1a", 0, 0, 0], ["In", "2l", 0.5, 0.2474, 0.5], ["Pa", "1b", 0, 0.5, 0], ["I", "2m", 0.2424, 0, 0.3423], ["I", "2n", 0.203, 0.5, 0.3263], ["I", "4o", 0.2511, 0.2672, 0.8649]], "relaxed_in": "r²SCAN+rVV10", "before_relaxation": {"source": "a calculated one from the Alexandria database", "space_group": "P2/m", "cell": {"a": 7.685, "b": 9.606, "c": 8.11, "beta": 92.08}, "sites": [["Sr", "1a", 0, 0, 0], ["In", "2l", 0.5, 0.2441, 0.5], ["Pa", "1b", 0, 0.5, 0], ["I", "2m", 0.2502, 0, 0.3344], ["I", "2n", 0.2095, 0.5, 0.3182], ["I", "4o", 0.2338, 0.2694, 0.8634]]}}, "values": {"formation_energy_eV_per_atom": -1.075, "energy_above_hull_meV_per_atom": 71, "cohesive_energy_eV_per_atom": 3.22, "band_gap_eV": 1.1, "gap_is_direct": true, "least_direct_gap_eV": 1.1, "density_g_per_cm3": 4.71, "volume_Å3_per_atom": 45.96, "magnetic_order": "antiferromagnetic", "kind_of_order_is_decided_in_this_method": false, "net_moment_μB_per_formula_unit": 0.0, "formation_energy_with_spin_orbit_eV_per_atom": -1.059, "band_gap_with_spin_orbit_eV": 0.86, "dimensions_of_bonding": 3, "is_polar": false, "nearest_neighbours_Å": {"Pa–I": 2.98, "In–I": 3.24, "Sr–I": 3.24}, "neighbours": {"Sr": "6 I (2 at 3.24 and 4 at 3.31 Å) [SrI₆ octahedron, angles 82 to 98°]", "In": "6 I (2 at 3.24, 2 at 3.47 and 2 at 3.50 Å) [InI₆ octahedron, angles 87 to 95°]", "Pa": "6 I (2 at 2.98 and 4 at 3.07 Å) [PaI₆ octahedron]", "I1": "1 Sr at 3.24 Å and 2 In at 3.24 Å", "I2": "1 Pa at 2.98 Å and 2 In at 3.50 Å", "I3": "1 Pa at 3.07 Å, 1 Sr at 3.31 Å and 1 In at 3.47 Å"}, "lowest_mixture_of_other_formulas": [{"formula": "In2PaI6", "space_group": "P2_1/c", "share_of_atoms": 0.75, "formation_energy_eV_per_atom": -0.881, "structure_is_from": "OQMD"}, {"formula": "SrI2", "space_group": "Pnma", "share_of_atoms": 0.25, "formation_energy_eV_per_atom": -1.944, "structure_is_from": "the Materials Project"}], "energy_above_that_mixture_meV_per_atom": 71}, "notes_on_the_results": {"notes": ["DFT reaches this structure both by itself and after a learned potential has taken the relaxation's first steps. No distortion of lower symmetry was looked for, except any that an order of spins or orbitals brings, so the crystal may be unstable against one.", "Through its 6 I, Sr shares edges with 2 Pa, and corners with 8 In. Through its 6 I, In shares edges with 2 In, and corners with 4 Sr and 4 Pa. Through its 6 I, Pa shares edges with 2 Sr, and corners with 8 In.", "The formation energy is relative to fcc Sr (ferromagnetic in r²SCAN+rVV10, unlike the real metal; the moments lower that metal by about 8 meV per Sr atom), fcc In, tetragonal Pa and solid I₂.", "The magnetic order is undecided, since the lowest states are too close to rank with confidence. The spins lie 7.4 Å or more apart and hardly couple, so they would be paramagnetic at all but the lowest temperatures.", "The gap depends on the order: in r²SCAN+rVV10 and on the same k-points, another state, with a net moment of 1.0 μB per formula unit, has a gap that is 0.06 eV narrower.", "Its band edges weren't searched for again with spin–orbit coupling, so its gap with that may be too wide."]}, "run_times": {"relaxation_and_ground_state": ["The learned potential PET-MAD, first guess at the structure, which DFT may not use (12 atoms): 13 s on 4 vCPUs (Intel Xeon).", "r²SCAN+rVV10 single point, 6 runs (12 atoms): from 16 s (3×3×3 k-mesh, light settings) to 48 s (16 k-points, spin-polarised) on 4 vCPUs (Intel Xeon), summing to 3.2 min.", "r²SCAN+rVV10 single point, 8 runs (spin-polarised, light settings): from 15 s to 23 s (both of those: 24 atoms, 12 k-points) on 16 vCPUs (Intel Xeon), summing to 2.5 min.", "r²SCAN+rVV10 relaxation, 6 runs (spin-polarised): from 23 s (12 atoms, 72 k-points, 2 steps) to 64 s (24 atoms, 45 k-points, 2 steps) on 16 vCPUs (Intel Xeon), summing to 4.2 min.", "r²SCAN+rVV10 single point with band energies, 3 runs (24 atoms, spin-polarised): from 59 s (8 k-points, bands at 12 k-points) to 3.5 min (45 k-points, bands at 50 k-points) on 16 vCPUs (Intel Xeon), summing to 6.5 min.", "r²SCAN+rVV10+SOC single point with band energies (24 atoms, 8 k-points, bands at 12 k-points): 99 s on 16 vCPUs (Intel Xeon).", "Together these used 4.2 vCPU-hours."]}}